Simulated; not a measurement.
{"material": "amorphous Ti₀.₈Y₀.₂O₁.₉ on Si", "family": "amorphous insulators on silicon, germanium and other cubic channels", "design": {"channel": "Si", "host": "Ti", "guest": "Y", "share": 0.2, "nitrogen": 0}, "what": "band alignment of amorphous Ti₀.₈Y₀.₂O₁.₉ and Si(001), as the mean of 10 stacks", "method": "A stack is periodic, with two abrupt interfaces on Si(001), and has no native oxide, interlayer or hydrogen. No fixed charge is added. The insulator has just enough extra anions to take the electrons of the faces' cut bonds. The insulator was melted and quenched between the faces by the learned potential PET-MAD, with every mass set to 25 u, under restraints that keep the channel whole, its back bonds free of anions, the anions apart and the film unpolarised. Then r²SCAN relaxed it for up to about eight steps at one k-point, with the channel's inner planes held, and lined up the two sides by the potentials at their atoms. The insulator's edges are medians over 6 cells of the glass alone, which PET-MAD quenched and r²SCAN relaxed. They are from PBE0 with 1/ε∞ of exact exchange, in one snapshot of PET-MAD's zero-point and 300 K vibrations. The channel's edges are HSE06's at r²SCAN's lattice, with the valence edge raised as spin–orbit coupling raises r²SCAN's. The code is our DFT code, but for the channel's lattice and spin–orbit shift and the glass's ε∞, which are VASP's. VASP is version 6.6.1, in our patched build r9 for the channel, and our patched build r10 for the permittivity. Stacks and cells of the glass are tested by their structures, with limits of our own, and those that fail are left out of the means. A stack fails if no chain of bonds leads through its insulator, if it holds a molecule of N₂, or if it partly crystallised. A cell of the glass fails for either of the last two reasons, and also counts as partly crystallised if neighbouring cations' bond-order vectors q₆ overlap by over 0.5 on average. One with a bond between two anions is also run in r²SCAN on 2×2×2 k-points, and fails unless it has a gap of at least 0.5 eV there. Any that fail several tests are counted under only one. The method's own check against measurements was made without these tests. In 5 of the 6 cells of the glass that count, the conduction edge passes over a different number of empty levels in the snapshot than at rest, so its shift with the vibrations is partly a change of level. PET-MAD gives forces in two ways, as the gradient of its energy and by a quicker direct prediction, which needn't agree with it. The glass alone was quenched with the gradient. The stacks, and the glasses in the method's own check against measurements, were quenched with the direct forces. On average, the middles of the stacks' films are 92% as dense as the glass. The optical permittivity is from r²SCAN in VASP.", "check_against_measurements": {"summary": "This method failed its check, against internal photoemission from one group on 12 channels and photoemission from seven groups on silicon. Between channels, a change in the insulator's conduction edge over the channel's valence edge was 0.68 eV off (root mean square), where 0.5 was allowed and predicting no change gives 0.70. A change of insulator was 0.69 eV off for electrons, against 0.64, and 0.87 for holes, against 0.92. Without silica, both were about twice as far off as predicting no change. Against internal photoemission, the conduction edges of insulators other than silica lay 0.5 eV too low on silicon, on average, and 0.5 eV too high on germanium. Barriers for holes were 0.7 eV too high on average, and Al₂O₃'s and HfO₂'s on silicon 0.9 to 2.3 eV too high. Nine of the alloy channels weren't compared, SiGe among them. The channel's gap, which the barrier for electrons subtracts, is unchecked, as are the density, the permittivity and the bonds.", "properties": {}}, "caveats": ["The potential feels no long-range field, and it sets where the ions near the interface end up, and so the interface's dipole. Melting eight pairs again in r²SCAN moved their mean barriers by up to 0.7 eV, and the standard errors leave that out.", "A stack has a gap if r²SCAN gives it over 0.3 eV at its one k-point. The others are averaged in, and the mean is unsound if they are the majority.", "By our own rule, a cell is partly crystallised if its cations' strongest Bragg peak is over half a perfect crystal's. Glassy ones have 0.15 to 0.4 of it, and some lie between.", "The hybrid's gaps of these glasses can miss those of real films by about 2 eV either way. Silica's is 9.9 eV against a measured 8.9 (Afanas'ev and Stesmans, 2000)."], "against_photoemission": "This very pair wasn't compared. In the check's TiO₂ on Si, the barrier for holes is 1.13 eV above one group's measured value. This design may miss by another amount.", "percent_of_stacks_with_a_gap": 40.0, "channel_gap_ev": 1.117, "values": {"electron_barrier_ev": null, "hole_barrier_ev": null, "insulator_gap_ev": 4.754, "density_g_cm3": 3.843, "optical_permittivity": 4.634}, "standard_errors_of_sampling": {"electron_barrier_ev": 0.084, "hole_barrier_ev": 0.084, "insulator_gap_ev": 0.074, "density_g_cm3": 0.072, "optical_permittivity": 0.08}, "standard_deviation_between_stacks_ev": 0.225, "with_the_glass_edges_from": {"r2scan": {"electron_barrier_ev": null, "hole_barrier_ev": null}, "hse06": {"electron_barrier_ev": null, "hole_barrier_ev": null}, "dielectric_dependent_pbe0_at_rest": {"electron_barrier_ev": null, "hole_barrier_ev": null}}, "tests_of_the_structures": {"stacks": {"calculated": 10, "passed": 10}, "cells_of_the_glass": {"calculated": 6, "passed": 6}}, "definitions": "The barrier for holes is the channel's valence edge less the insulator's, and that for electrons is the insulator's conduction edge less the channel's. By our own rule, the glass's valence edge passes over one filled level for every 20 anions, which in oxides usually puts it 0.2 to 0.7 eV under the highest, and with nitrogen can put it further. Its conduction edge passes over up to as many empty levels that are spread over fewer than ten atoms.", "notes_on_the_results": {"why_null": "Most of this design's stacks have no gap, so charge can cross their interfaces and pin the line-up. The mean barriers are left null, as are those of each stack with no gap."}, "run_times": ["r²SCAN and HSE06 on the channel's crystal in our DFT code (8 atoms): 26 s on 16 vCPUs (Intel Xeon).", "melt and quench of the insulator on the channel with PET-MAD, 10 runs (220 atoms): 1,236 to 2,366 s each on 16 vCPUs (AMD EPYC).", "r²SCAN relaxation of the stack in our DFT code, 10 runs (220 atoms): 119 to 293 s each on 16 vCPUs (AMD EPYC, Intel Xeon).", "melt, quench and vibrations of the glass with PET-MAD, on its energy's gradient, 6 runs (116 atoms): 3,520 to 4,761 s each on 4 vCPUs (AMD EPYC).", "r²SCAN relaxation of the glass in our DFT code, 6 runs (116 atoms): 169 to 1,050 s each on 16 vCPUs (AMD EPYC, Intel Xeon).", "levels of the glass in our DFT code, once with HSE06 and twice with dielectric-dependent PBE0, 6 runs (116 atoms): 367 to 795 s each on 16 vCPUs (AMD EPYC, Intel Xeon)."]}